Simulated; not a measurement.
{"formula": "LaCuOTe", "space_group": "P4/nmm", "property": "effective masses", "method": {"name": "r²SCAN without spin–orbit coupling or phonons, as the bare bands' conductivity masses, averaged over each edge's carriers at 300 K", "program": "The DFT code and BoltzTraP2 26.3.1", "known_error": "In our tests against HSE06 with spin–orbit coupling, r²SCAN's mean masses were 8% off for the electrons of 12 semiconductors and 13% off for the holes of nine, which were mostly too light."}, "notes": ["A carrier's mass is the harmonic mean over directions.", "The distance to the next band is the least at one k-point, among the states within 0.1 eV of the edge.", "Spin–orbit coupling on its heavy atoms can change the masses markedly.", "The remaining notes are on the crystal's structure and ground state.", "r²SCAN puts Cu's and Ag's filled d levels too high, so such a compound's gap is typically 0.6 to 1.1 eV too narrow, and can close.", "With spin–orbit coupling a gap in r²SCAN is usually too narrow, so it needn't be nearer the real one than the gap without."], "values": {"electron_mass_mₑ": 0.48, "electron_masses_by_direction_mₑ": {"in the ab plane": 0.35, "along c": 1.9}, "electron_density_of_states_mass_mₑ": 0.6, "effective_density_of_conduction_states_at_300_K_per_cm3": 1.2e+19, "conduction_bottom_at": "Γ", "distance_to_the_next_conduction_band_eV": 0.4, "hole_mass_mₑ": 0.61, "hole_masses_by_direction_mₑ": {"in the ab plane": 0.44, "along c": 2.4}, "hole_density_of_states_mass_mₑ": 1.7, "effective_density_of_valence_states_at_300_K_per_cm3": 5.6e+19, "valence_top_at": "Γ", "distance_to_the_next_valence_band_eV": 0.0}, "structure": {"origin_choice": 2, "cell": {"a": 4.178, "c": 9.378}, "sites": [["La", "2c", 0.25, 0.25, 0.3737], ["Cu", "2a", 0.75, 0.25, 0], ["O", "2b", 0.75, 0.25, 0.5], ["Te", "2c", 0.25, 0.25, 0.8266]], "relaxed_in": "r²SCAN", "starting_structure": "a calculated one from the Materials Project"}, "ground_state": {"method": "r²SCAN", "program": "dft", "energy_above_hull_meV_per_atom": 9, "magnetic_order": "none"}, "notes_on_the_results": {"notes": ["Two bands meet at the valence top."]}, "run_times": {"this_property": ["r²SCAN single point with band energies, 2 runs (8 atoms, 64 k-points): 7 s (bands at 40 k-points) and 14 s (bands at 139 k-points) on 4 vCPUs (AMD EPYC).", "r²SCAN single point with band energies, 4 runs (8 atoms, 64 k-points): from 7 s (bands at 205 k-points) to 10 s (bands at 320 k-points) on 16 vCPUs (AMD EPYC), summing to 33 s.", "BoltzTraP2, band interpolation and Boltzmann transport (8 atoms, 4 bands, 608 irreducible k-points): 15 s on 4 vCPUs (AMD EPYC).", "Together these used 11 vCPU-minutes."]}}